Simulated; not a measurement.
{"formula": "Mg2Co", "space_group": "I4/mcm", "property": "plasma frequency and Fermi velocity", "method": {"name": "r²SCAN", "program": "The DFT code and BoltzTraP2 26.3.1", "known_error": "In our tests on 28 metals, its plasma frequencies missed the measured ones by 13% in the median and were mostly too high, most of all in the magnets Fe and FeSn, at 1.7 and 2.6 times the measured."}, "notes": ["BoltzTraP2 interpolated the bands from 3272 irreducible k-points. The sums over the Fermi surface are at 300 K, without spin–orbit coupling. The plasma frequency is Drude's, unscreened. All electrons are taken to have one mean free path λ, which isn't calculated. Correlations that make electrons heavier are left out.", "These are the figures of the magnetic order that is given, and can change much with that order.", "The remaining notes are on the crystal's structure and ground state.", "r²SCAN puts the magnetic metals Cr, Fe and Co too low in energy beside many of their compounds, so one that has been made can seem unstable, most of all where that element is among its competing phases.", "r²SCAN can give a metal moments that are too large, or that the real one lacks, and can choose the wrong order."], "caution": "The crystal's structure or ground state is in some doubt; see the notes after the results.", "structure": {"cell": {"a": 6.457, "c": 4.957}, "sites": [["Mg", "8h", 0.1713, 0.6713, 0], ["Co", "4a", 0, 0, 0.25]], "relaxed_in": "r²SCAN", "starting_structure": "a calculated one from the Alexandria database"}, "values": {"plasma_frequency_eV": 4.79, "rms_fermi_velocity_1e5_m_per_s": 5.96, "resistivity_times_mean_free_path_1e-16_ohm_m2": 16.8, "lowest_plasma_frequency_eV": 4.73, "highest_plasma_frequency_eV": 4.92, "resistivity_times_mean_free_path_along_best_axis_1e-16_ohm_m2": 14.7, "resistivity_times_mean_free_path_along_worst_axis_1e-16_ohm_m2": 18.1, "spin_polarisation_of_current_percent": 81}, "ground_state": {"method": "r²SCAN", "program": "dft", "energy_above_hull_meV_per_atom": 104, "magnetic_order": "ferromagnetic"}, "notes_on_the_results": {"notes": ["The plasma frequency is 4.73 eV in the ab plane and 4.92 along c, with a root mean square of 4.79.", "The resistivity times λ is 18.1 × 10⁻¹⁶ Ω m² in the ab plane and 14.7 along c, with a harmonic mean of 16.8.", "The mean plasma frequency is 4.55 eV for the majority spin and 1.49 eV for the minority spin, which add in squares. In these sums the two spins have 0.18 and 0.25 states per eV and atom, with root-mean-square velocities of 8.72 and 2.43 × 10⁵ m/s. With one relaxation time, the current's spin polarisation is 81%, in favour of the majority spin.", "The remaining notes are on the crystal's structure and ground state.", "Another structure of this formula, one built by analogy with a form of Mg₂Ni, in space group P6_222, lies 17 meV per atom below the crystal."]}, "run_times": {"this_property": ["r²SCAN single point with band energies, 12 runs (6 atoms, 1,280 k-points, spin-polarised): from 5 s (bands at 78 k-points) to 36 s (bands at 468 k-points) on 16 vCPUs, summing to 4.1 min.", "BoltzTraP2, band interpolation and Boltzmann transport, 4 runs (6 atoms, 11 bands): from 21 s (78 irreducible k-points) to 35 s (468 irreducible k-points) on 4 vCPUs (AMD EPYC), summing to 1.7 min.", "BoltzTraP2, band interpolation and Boltzmann transport (6 atoms, 11 bands, 3,272 irreducible k-points): 51 s on 32 vCPUs (AMD EPYC).", "Together these used 99 vCPU-minutes."]}}